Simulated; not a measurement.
{"formula": "BaCo2Ga3Al6", "space_group": "P6/mmm", "property": "electric field gradients and quadrupole couplings", "method": {"name": "r²SCAN", "program": "dft", "known_error": "In our tests on 74 crystals, 83 quadrupole couplings of various elements lay typically 10% from the measured ones, and within 25% four times in five, though small ones can be far off."}, "notes": ["The gradients are for atoms at rest. Vzz is the tensor's principal value of largest size. A coupling is the size of eQVzz/h, for the isotope's tabulated quadrupole moment Q (Stone, IAEA, INDC(NDS)-0833, 2021).", "The remaining notes are on the crystal's structure and ground state.", "r²SCAN puts the magnetic metals Cr, Fe and Co too low in energy beside many of their compounds, so one that has been made can seem unstable, most of all where that element is among its competing phases."], "caution": "Some of these results are doubtful; see the notes after them.", "structure": {"cell": {"a": 7.89, "c": 3.933}, "sites": [["Ba", "1a", 0, 0, 0], ["Co", "2c", "1/3", "2/3", 0], ["Ga", "3f", 0.5, 0, 0], ["Al", "6m", 0.216, 0.432, 0.5]], "relaxed_in": "r²SCAN", "starting_structure": "a calculated one from the Open Quantum Materials Database"}, "values": {"sites": {"Ba": {"Vzz_1e21_V_per_m2": -1.05, "asymmetry": 0.0, "isotope": "137Ba", "quadrupole_coupling_size_MHz": 5.99, "highest_NQR_line_MHz": 2.99}, "Co": {"Vzz_1e21_V_per_m2": -2.67, "asymmetry": 0.0, "isotope": "59Co", "quadrupole_coupling_size_MHz": 27.1, "highest_NQR_line_MHz": 5.81}, "Ga": {"Vzz_1e21_V_per_m2": -16.4, "asymmetry": 0.37, "isotope": "69Ga", "quadrupole_coupling_size_MHz": 67.9, "highest_NQR_line_MHz": 34.7}, "Al": {"Vzz_1e21_V_per_m2": 1.24, "asymmetry": 0.52, "Vzz_axis": "at right angles to c", "isotope": "27Al", "quadrupole_coupling_size_MHz": 4.4, "highest_NQR_line_MHz": 1.26}}}, "ground_state": {"method": "r²SCAN", "program": "dft", "energy_above_hull_meV_per_atom": 65, "magnetic_order": "none"}, "notes_on_the_results": {"notes": ["By Löwdin's projections, Al's p orbital along the axis of Vzz holds 0.66 electrons, and the two across it 0.73 each on average. These counts move charge from anions to cations, so they compare only between sites with like neighbours, and to about 0.03 electron. In our tests an imbalance of under 0.2 electron followed the gradient poorly.", "At Ba, Co and Ga, a coarser mesh of k-points may change the gradient by up to a quarter, or by 0.04 × 10²¹ V/m² where it is small."]}, "run_times": {"this_property": ["r²SCAN single point with electric field gradients (12 atoms, 1,024 k-points): 9 s on 16 vCPUs (AMD EPYC).", "r²SCAN single point with electric field gradients (12 atoms, 637 k-points): 18 s on 4 vCPUs (AMD EPYC).", "r²SCAN single point (12 atoms, 637 k-points): 25 s on 4 vCPUs (AMD EPYC).", "Together these used 5.3 vCPU-minutes."]}}